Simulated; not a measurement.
{"formula": "Sr5Mo2N7", "space_group": "P-1", "property": "elastic stiffness", "method": {"name": "r²SCAN, from the stresses under strains of about 1% with the atoms relaxed, at 0 K", "program": "dft", "known_error": "In our tests of r²SCAN on semiconductors and insulators without moments, the bulk modulus was typically 6% from the measured one (167 crystals), and the shear modulus 4%, mostly too high (57)."}, "notes": ["The constants are the independent ones, in Voigt's notation, with x along a and y in the plane of a and b.", "The first three moduli are a polycrystal's, as Hill's means of Reuss's and Voigt's bounds, and they give the sound speeds and the Debye temperature. The hydrostatic bulk modulus is a single crystal's, in the limit of zero pressure. The minimum conductivity is Cahill's estimate of what vibrations alone would carry in the same solid fully disordered, at high temperature, and isn't the crystal's.", "An elastically stable crystal can still have unstable vibrations.", "The remaining notes are on the crystal's structure and ground state.", "The gap in r²SCAN is typically 20 to 30% too narrow, by our tests."], "structure": {"cell": {"a": 6.453, "b": 9.26, "c": 9.316, "alpha": 64.71, "beta": 83.38, "gamma": 89.38}, "sites": [["Sr", "2i", 0.0959, 0.2087, 0.4241], ["Sr", "2i", 0.2057, 0.4158, 0.6483], ["Sr", "2i", 0.237, 0.0115, 0.0595], ["Sr", "2i", 0.3473, 0.5904, 0.1746], ["Sr", "2i", 0.3972, 0.845, 0.7383], ["Mo", "2i", 0.0783, 0.3563, 0.0252], ["Mo", "2i", 0.3802, 0.785, 0.4134], ["N", "2i", 0.0318, 0.5518, 0.8234], ["N", "2i", 0.0892, 0.8082, 0.9645], ["N", "2i", 0.15, 0.6729, 0.3989], ["N", "2i", 0.2694, 0.9491, 0.4584], ["N", "2i", 0.3476, 0.2991, 0.0514], ["N", "2i", 0.451, 0.1359, 0.783], ["N", "2i", 0.4672, 0.3465, 0.4223]], "relaxed_in": "r²SCAN", "starting_structure": "a measured one from the Crystallography Open Database"}, "values": {"bulk_modulus_GPa": 71.5, "shear_modulus_GPa": 34.7, "young_modulus_GPa": 89.5, "poisson_ratio": 0.29, "elastically_stable": true, "elastic_constants_GPa": {"C11": 135, "C12": 46.7, "C13": 50.7, "C22": 128, "C23": 47.6, "C33": 127, "C44": 35.6, "C55": 25.9, "C66": 40.1, "C14": 5.3, "C15": 11.9, "C16": -8.7, "C24": -5.4, "C25": 13.6, "C26": -12.4, "C34": 5.8, "C35": 9.1, "C36": -1.3, "C45": 4.1, "C46": 1.4, "C56": 5.9}, "density_g_per_cm3": 4.84, "hydrostatic_bulk_modulus_GPa": 67.4, "bulk_modulus_bounds_GPa": [67.4, 75.5], "shear_modulus_bounds_GPa": [32.7, 36.6], "universal_anisotropy_index": 0.73, "bulk_over_shear_modulus": 2.06, "young_moduli_along_x_y_z_GPa": [105, 94.0, 98.9], "linear_compressibilities_along_x_y_z_per_TPa": [4.72, 5.67, 4.43], "longitudinal_sound_speed_km_per_s": 4.93, "transverse_sound_speed_km_per_s": 2.68, "mean_sound_speed_km_per_s": 2.99, "debye_temperature_K": 340, "minimum_lattice_thermal_conductivity_W_per_m_K": 0.84}, "ground_state": {"method": "r²SCAN", "program": "dft", "energy_above_hull_meV_per_atom": 0, "magnetic_order": "none"}, "run_times": {"this_property": ["r²SCAN relaxation in a fixed cell for the elastic constants, 13 runs (28 atoms, 48 k-points): from 23 s (3 steps) to 66 s (7 steps) on 16 vCPUs (AMD EPYC), summing to 10 min."]}}